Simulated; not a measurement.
{"formula": "CdSe", "space_group": "F-43m", "property": "Seebeck coefficient against doping and temperature", "of": {"carriers": "holes"}, "method": {"name": "Boltzmann equation at a constant relaxation time, on r²SCAN's bands with spin–orbit coupling and without rVV10", "program": "The DFT code and BoltzTraP2 26.3.1", "known_error": "In our tests on 18 doped crystals with gaps under 1 eV in r²SCAN, it missed 76 measured coefficients by 24 μV/K in the median, and nine in ten by under 100."}, "notes": ["BoltzTraP2 interpolated the bands from 78 k-points that symmetry leaves distinct, and misses further points near the edges by about 1 meV.", "Each mass is that of one parabolic band with as many holes and the same conductivity or Seebeck coefficient.", "While one sign of carrier conducts, the coefficient depends on how the relaxation time changes with energy, and not on its length. The second set of values has scattering in proportion to the density of states, which in doped crystals missed measurements by more, nearly always falling short, and sometimes had the wrong sign.", "Doping only moves the Fermi level in the static crystal's bands, which is crude at 10²¹ per cm³. Phonon drag and polarons are left out, and whether the crystal can be so doped or so heated isn't calculated."], "caution": "Some of these results are doubtful; see the notes after them.", "values": {"net_doping_per_cm3": [1e+18, 1e+19, 1e+20, 1e+21], "seebeck_coefficient_microvolt_per_K": {"300 K": [508, 312, 138, 49], "600 K": [612, 414, 227, 97], "900 K": [640, 484, 292, 140]}, "seebeck_coefficient_with_scattering_by_density_of_states_microvolt_per_K": {"300 K": [450, 256, 91, 19], "600 K": [542, 347, 161, 43], "900 K": [-129, 389, 214, 71]}, "conductivity_over_relaxation_time_1e18_per_ohm_m_s": {"300 K": [0.037, 0.36, 3.5, 28], "600 K": [0.033, 0.33, 3.2, 28], "900 K": [0.032, 0.31, 3.1, 28]}, "undoped_seebeck_coefficient_microvolt_per_K": {"600 K": -606, "900 K": -397}, "undoped_seebeck_coefficient_with_scattering_by_density_of_states_microvolt_per_K": {"600 K": -785, "900 K": -515}, "undoped_conductivity_over_relaxation_time_1e18_per_ohm_m_s": {"600 K": 0.00039, "900 K": 0.016}, "undoped_carriers_of_each_sign_per_cm3": {"600 K": 1400000000000000.0, "900 K": 6.4e+16}, "fermi_level_below_the_valence_band_top_eV": {"300 K": [-0.09, -0.03, 0.06, 0.26], "600 K": [-0.23, -0.11, 0.02, 0.24], "900 K": [-0.41, -0.23, -0.04, 0.22]}, "conductivity_mass_in_electron_masses": {"300 K": [0.77, 0.77, 0.81, 1.0], "600 K": [0.84, 0.85, 0.87, 1.0], "900 K": [0.91, 0.91, 0.92, 1.0]}, "seebeck_mass_in_electron_masses": {"300 K": [1.1, 1.1, 1.2, 1.7], "600 K": [1.2, 1.3, 1.3, 1.7], "900 K": [1.4, 1.4, 1.5, 1.8]}, "highest_power_factor_over_relaxation_time_1e10_W_per_m_K2_s": {"300 K": 6.9, "600 K": 26, "900 K": 54}, "doping_at_that_power_factor_per_cm3": {"300 K": 1e+21, "600 K": 1e+21, "900 K": 1e+21}, "seebeck_coefficient_at_that_power_factor_microvolt_per_K": {"300 K": 49, "600 K": 97, "900 K": 140}, "with_a_coefficient_of_at_least_100_microvolt_per_K": {"highest_power_factor_over_relaxation_time_1e10_W_per_m_K2_s": {"300 K": 6.6, "600 K": 26}, "doping_at_that_power_factor_per_cm3": {"300 K": 1e+20, "600 K": 9e+20}, "seebeck_coefficient_at_that_power_factor_microvolt_per_K": {"300 K": 128, "600 K": 101}}, "gap_of_these_bands_eV": 0.96}, "structure": {"cell": {"a": 6.102}, "sites": [["Cd", "4a", 0, 0, 0], ["Se", "4c", 0.25, 0.25, 0.25]], "relaxed_in": "r²SCAN+rVV10", "starting_structure": "a calculated one from the Materials Project"}, "ground_state": {"method": "r²SCAN+rVV10", "program": "dft", "energy_above_hull_meV_per_atom": 0, "magnetic_order": "none"}, "notes_on_the_results": {"notes": ["The undoped crystal's own electrons and holes change the coefficient by 10 μV/K or more up to 10¹⁸ per cm³ at 900 K, and the second set's often at heavier doping and lower temperature too. Those values hang on the gap, and on giving electrons and holes the same relaxation time. r²SCAN usually makes a gap too narrow. HSE06 gives these bands a gap of 1.39 eV.", "The bands have a gap of 0.96 eV, against a gap of 1.07 eV without spin–orbit coupling.", "Within 0.3 eV of their top, the valence bands have maxima at Γ (one valley, shared by 2 bands).", "The undoped values hang on the gap, and the coefficient above all on the assumption that electrons and holes have the same relaxation time. At 600 and 900 K they hold only for a perfect crystal, since a real one's defects can outnumber so few carriers. At 600 K the coefficient can be tens of μV/K off, since the sums count no state over 18 kT from the Fermi level. At 300 K the gap is too wide for the sums to give them.", "The highest power factor is sought among the dopings of 10¹⁷ to 10²¹ per cm³ that give the coefficient the carriers' own sign, and leave the Fermi level within 0.5 eV of the gap. At 300, 600 and 900 K it is still rising at one of those limits. At 300 and 600 K its coefficient is under 100 μV/K in size, so the carriers' own conduction of heat would leave a poor thermoelectric.", "The remaining notes are on the crystal's structure and ground state.", "At its size, the gap in r²SCAN+rVV10 is typically 20 to 40% too narrow, by our tests, and can be under half the real one."]}, "run_times": {"this_property": ["r²SCAN single point, 2 runs (2 atoms): 1 s (6×6×6 k-mesh) and 3 s (9×9×9 k-mesh) on 4 vCPUs.", "r²SCAN single point with band energies, 2 runs (2 atoms, 6×6×6 k-mesh): 2 s (bands at 2 k-points) and 3 s (bands at 45 k-points) on 4 vCPUs (Intel Xeon).", "r²SCAN+SOC single point with band energies, 4 runs (2 atoms, 6×6×6 k-mesh): from 7 s (bands at 12 k-points) to 12 s (bands at 44 k-points) on 4 vCPUs (AMD EPYC), summing to 36 s.", "BoltzTraP2, band interpolation and Boltzmann transport (2 atoms, 8 bands, 78 irreducible k-points): 15 s on 4 vCPUs (AMD EPYC).", "BoltzTraP2, band interpolation and search for valleys (2 atoms, 8 bands, 78 irreducible k-points): 25 s on 4 vCPUs (AMD EPYC).", "Together these used 5.7 vCPU-minutes."]}}